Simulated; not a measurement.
{"material": "amorphous SiO₂/largely crystalline HfO₂ with an oxide layer of 75% Sr and 25% V", "family": "dipole layers between amorphous silica and largely crystalline hafnia", "design": {"dopant": "V", "codopant": "Sr", "share": 75}, "added_cations_1e14_per_cm2": {"Sr": 5.44, "V": 1.81}, "method": "Learned potentials made this structure. NEP89 quenched the two films, and PET-MAD relaxed them, and then, with every mass set to 25 u, melted the middle of the stack at 5000 K, held it at 3200 K for 4.5 ps, cooled it to 1400 K in 9 ps and then to 100 K, and relaxed it. r²SCAN at 500 eV (PAW, Γ point, dipole correction) then relaxed it for up to 12 steps, towards 0.12 eV/Å. Atoms tagged 0 stayed where the potentials put them, and those tagged 2 moved as one body. The undoped stacks' and crystalline oxides' values were calculated beforehand in the DFT code, with the same PAW files. A threshold shift is the vacuum step of a blank, which is the same stack with a layer of HfO₂, less this stack's.", "check_against_measurements": "This method missed its check: for six elements, differences between mean shifts were 0.32 V off, where 0.25 was allowed and predicting no change gives 0.44. That supports a large change's direction, and not its size. The other quantities are unchecked. Measured with Sr alone, in other stacks: the most negative of five caps of unknown dose (Kirsch et al., Applied Physics Letters, 2008), whose shifts were 0.25 to 0.6 V in size (Sivasubramani et al., VLSI Symposium 2007). No measured shift was compared for V.", "limits": "There is no silicon channel, gate metal or fixed charge, and the layer was put at the interface by hand. The potentials have no explicit long-range electrostatics. PET-MAD's energies favour large dipoles more than r²SCAN's do, so it probably exaggerates differences between layers. The slab's free faces can set its gap. The melt's height is fixed by an assumed volume for each oxide, which the added thickness mostly repeats.", "note": "This is one small glass. Its step scatters from glass to glass by 0.6 to 1.2 V, depending on the layer, so only the mean of many is a prediction. A state's shares are as the DFT code divides it among the atoms, and another division would give other shares.", "zero_of_the_shifts": "The blank only adds HfO₂ to HfO₂, which should shift nothing, yet its vacuum step lies 0.26 ± 0.05 V from that of the stack with no layer, for an unknown cause. So the zero of these shifts is unsure by about that much, and those from the blank were mostly more negative than the measured ones.", "threshold_shift_of_all_cells_V": {"mean": -0.966, "standard_error": 0.083, "cells": 128, "mean_from_the_stack_with_no_layer": -0.702}, "r2SCAN": {"vacuum_step_hafnia_less_silica_eV": 0.173, "slab_gap_eV": 2.091, "highest_filled_state_shares": {"O": 0.95, "Si": 0.0, "Hf": 0.04, "Sr": 0.0, "V": 0.0}, "lowest_empty_state_shares": {"O": 0.29, "Si": 0.01, "Hf": 0.01, "Sr": 0.01, "V": 0.68}, "threshold_shift_V": -2.031, "largest_force_left_eV_per_angstrom": 0.036, "dopants": {"Sr": {"effective_coordination_number": 5.38, "oxygen_bond_angstrom": 2.498, "share_of_its_oxygens_on_Si": 0.35, "share_of_its_oxygens_on_Hf": 0.58}, "V": {"effective_coordination_number": 3.87, "oxygen_bond_angstrom": 1.729, "share_of_its_oxygens_on_Si": 0.12, "share_of_its_oxygens_on_Hf": 0.5}}, "Si_O_Si_bridges": 45, "oxygens_on_one_Si": 6, "O_O_bonds": 0}, "structure_from_the_learned_potentials": {"cell_angstrom": [10.5, 10.5, 30.0], "elements": "O O Si O Si O O O O O Si Si O O O O O O O Si O O Si O O O O O Si O O O O Si O Si O Si O O Si O O O Si O O O Si O Si Si Si Si Si O O O O O O O O O Si Si Si Si O Si O Si Hf O O O Hf Hf O O O O O O Hf Hf O O O O O O O O O O O O O O O Hf Hf O O Hf Hf O O Hf Hf O O O Hf O O Hf Hf Hf O Hf O O O O O Hf O O Hf Hf O Hf O O O O Hf Hf O O Hf Hf O O O O O O O O Sr O Sr O V Sr Sr V Sr O Sr", "tags": "0001001101111000001110110011010100000101011001001011111111001111100000001122122121212221211112212222221121111222212211221121211222112111121211121111111111111111111", "positions_angstrom": [[3.497, 2.172, 6.596], [4.709, 10.22, 8.923], [0.591, 2.062, 8.958], [7.449, 2.582, 9.7], [2.102, 1.363, 6.606], [1.678, 7.81, 5.498], [0.766, 2.305, 10.512], [2.839, 3.002, 11.871], [9.574, 1.588, 8.614], [8.869, 0.763, 10.909], [6.726, 3.97, 10.084], [8.792, 5.641, 11.986], [5.342, 3.655, 10.91], [1.025, 2.388, 5.94], [9.637, 4.157, 6.689], [4.038, 8.484, 6.15], [7.383, 0.137, 8.565], [5.687, 0.768, 6.756], [4.663, 7.14, 11.323], [3.877, 4.195, 11.389], [9.796, 6.126, 10.782], [10.448, 8.305, 9.231], [4.557, 0.98, 9.93], [7.57, 4.792, 11.224], [1.365, 6.654, 7.878], [8.922, 6.267, 8.309], [8.14, 8.08, 10.234], [2.327, 7.713, 10.143], [2.509, 8.99, 6.256], [8.181, 9.883, 15.524], [2.26, 10.498, 5.73], [3.042, 0.862, 10.541], [4.19, 7.248, 8.526], [8.236, 1.189, 9.433], [9.948, 6.637, 5.963], [6.011, 10.142, 7.897], [7.526, 5.428, 6.269], [3.704, 6.835, 10.047], [5.747, 3.474, 6.67], [4.36, 10.011, 13.189], [4.978, 2.168, 7.21], [8.139, 7.035, 12.594], [9.147, 4.842, 13.31], [4.911, 2.234, 8.853], [9.001, 5.64, 6.817], [5.542, 6.765, 13.934], [5.216, 6.1, 6.63], [1.629, 1.094, 8.154], [9.762, 0.366, 12.214], [0.963, 3.523, 8.317], [4.307, 6.652, 12.915], [9.33, 7.168, 9.586], [5.738, 10.472, 12.594], [1.963, 1.707, 11.388], [8.127, 8.46, 11.827], [3.348, 5.22, 10.234], [4.236, 4.948, 12.774], [9.538, 9.246, 12.279], [6.573, 4.87, 8.723], [2.074, 9.091, 7.808], [7.823, 1.914, 15.761], [5.574, 0.867, 11.19], [9.207, 0.999, 13.609], [0.955, 0.684, 12.291], [7.943, 0.719, 14.637], [6.244, 4.941, 7.116], [4.938, 7.596, 7.158], [1.471, 7.997, 8.804], [6.199, 8.6, 7.43], [1.042, 6.544, 6.279], [1.518, 5.007, 5.996], [0.704, 3.779, 6.715], [9.872, 9.102, 20.344], [6.294, 0.07, 18.861], [6.334, 6.55, 22.687], [9.834, 4.027, 22.497], [6.382, 3.94, 20.428], [8.083, 5.435, 22.979], [8.079, 9.314, 24.433], [8.11, 10.457, 20.831], [6.333, 4.026, 22.495], [4.616, 6.26, 17.11], [2.833, 6.549, 22.689], [9.3, 10.234, 18.551], [4.582, 5.436, 22.979], [1.082, 0.187, 22.965], [8.086, 6.875, 24.499], [7.971, 2.65, 20.658], [9.832, 1.306, 22.679], [2.843, 5.27, 19.002], [1.359, 6.259, 16.985], [4.705, 2.667, 20.573], [4.656, 5.199, 20.828], [4.58, 9.315, 24.437], [4.583, 6.874, 24.502], [1.034, 5.181, 20.844], [6.33, 9.278, 22.483], [4.581, 4.061, 24.448], [9.833, 6.552, 22.677], [4.581, 1.619, 24.494], [9.833, 9.281, 22.481], [6.334, 8.024, 24.07], [4.688, 6.455, 19.057], [4.615, 10.481, 20.864], [2.833, 9.276, 22.483], [8.078, 6.568, 18.985], [9.824, 3.771, 20.295], [0.972, 9.574, 17.213], [8.105, 5.211, 20.813], [1.082, 5.435, 22.978], [9.833, 8.023, 24.064], [1.084, 4.061, 24.45], [1.082, 1.618, 24.496], [5.407, 3.26, 15.786], [2.833, 8.024, 24.07], [2.832, 1.302, 22.678], [8.242, 7.277, 16.918], [4.586, 1.224, 19.18], [9.833, 2.768, 24.077], [6.332, 2.768, 24.075], [3.236, 2.649, 18.472], [9.45, 8.902, 16.873], [8.081, 4.061, 24.451], [6.301, 7.796, 18.719], [2.831, 4.025, 22.494], [4.478, 7.991, 20.441], [1.079, 7.877, 20.614], [4.581, 0.186, 22.963], [1.078, 6.874, 24.499], [6.332, 1.302, 22.681], [8.044, 1.238, 19.212], [2.854, 3.756, 20.338], [8.082, 1.619, 24.498], [2.757, 9.14, 20.316], [1.006, 10.391, 20.724], [7.642, 4.512, 16.275], [9.509, 2.487, 18.671], [1.081, 9.314, 24.436], [1.052, 6.393, 19.196], [8.082, 0.189, 22.964], [3.133, 10.446, 18.828], [9.968, 7.78, 18.686], [6.286, 9.086, 20.328], [2.832, 2.768, 24.073], [3.093, 8.452, 15.882], [2.546, 7.852, 18.55], [6.42, 5.261, 18.905], [2.858, 7.093, 13.319], [9.801, 5.243, 18.83], [6.484, 2.575, 18.338], [8.098, 7.942, 20.474], [1.122, 2.763, 20.333], [6.543, 4.546, 13.778], [6.598, 0.854, 13.724], [5.806, 7.952, 16.029], [6.836, 9.311, 12.208], [1.812, 8.069, 16.826], [9.772, 5.762, 15.618], [2.158, 9.182, 13.675], [6.83, 3.113, 16.627], [1.082, 1.197, 18.501], [0.225, 8.023, 15.563], [3.274, 4.514, 16.695]]}, "structure_after_r2SCAN": {"cell_angstrom": [10.5, 10.5, 30.0], "elements": "O O Si O Si O O O O O Si Si O O O O O O O Si O O Si O O O O O Si O O O O Si O Si O Si O O Si O O O Si O O O Si O Si Si Si Si Si O O O O O O O O O Si Si Si Si O Si O Si Hf O O O Hf Hf O O O O O O Hf Hf O O O O O O O O O O O O O O O Hf Hf O O Hf Hf O O Hf Hf O O O Hf O O Hf Hf Hf O Hf O O O O O Hf O O Hf Hf O Hf O O O O Hf Hf O O Hf Hf O O O O O O O O Sr O Sr O V Sr Sr V Sr O Sr", "tags": "0001001101111000001110110011010100000101011001001011111111001111100000001122122121212221211112212222221121111222212211221121211222112111121211121111111111111111111", "positions_angstrom": [[3.497, 2.172, 6.596], [4.709, 10.22, 8.923], [0.591, 2.062, 8.958], [7.467, 2.59, 9.689], [2.102, 1.363, 6.606], [1.678, 7.81, 5.498], [0.801, 2.347, 10.497], [2.878, 3.038, 11.893], [9.574, 1.588, 8.614], [8.874, 0.736, 10.871], [6.769, 3.984, 10.083], [8.944, 5.62, 11.911], [5.387, 3.689, 10.903], [1.025, 2.388, 5.94], [9.637, 4.157, 6.689], [4.038, 8.484, 6.15], [7.383, 0.137, 8.565], [5.687, 0.768, 6.756], [4.67, 7.183, 11.262], [3.93, 4.225, 11.408], [9.91, 6.151, 10.718], [10.448, 8.305, 9.231], [4.566, 0.986, 9.916], [7.671, 4.822, 11.16], [1.365, 6.654, 7.878], [8.922, 6.267, 8.309], [8.15, 8.055, 10.247], [2.32, 7.712, 10.14], [2.509, 8.99, 6.256], [8.101, 10.018, 15.316], [2.26, 10.498, 5.73], [3.058, 0.904, 10.541], [4.19, 7.248, 8.526], [8.236, 1.189, 9.433], [9.948, 6.637, 5.963], [6.011, 10.142, 7.897], [7.526, 5.428, 6.269], [3.696, 6.829, 10.03], [5.747, 3.474, 6.67], [4.355, 9.958, 12.992], [4.978, 2.168, 7.21], [8.245, 6.997, 12.579], [9.387, 4.817, 13.182], [4.911, 2.234, 8.853], [9.001, 5.64, 6.817], [5.537, 6.995, 13.792], [5.216, 6.1, 6.63], [1.629, 1.094, 8.154], [9.766, 0.394, 12.18], [0.963, 3.523, 8.317], [4.291, 6.722, 12.847], [9.34, 7.174, 9.572], [5.749, 10.469, 12.505], [1.988, 1.759, 11.392], [8.174, 8.448, 11.84], [3.361, 5.219, 10.239], [4.323, 5.009, 12.76], [9.577, 9.266, 12.259], [6.573, 4.87, 8.723], [2.074, 9.091, 7.808], [7.81, 2.078, 15.591], [5.641, 0.87, 11.11], [9.17, 1.121, 13.49], [0.953, 0.732, 12.255], [7.884, 0.875, 14.494], [6.244, 4.941, 7.116], [4.938, 7.596, 7.158], [1.471, 7.997, 8.804], [6.199, 8.6, 7.43], [1.042, 6.544, 6.279], [1.518, 5.007, 5.996], [0.704, 3.779, 6.715], [10.012, 9.479, 19.92], [6.426, 0.442, 18.406], [6.468, 6.944, 22.233], [9.968, 4.421, 22.044], [6.505, 4.283, 19.997], [8.218, 5.828, 22.526], [8.213, 9.707, 23.979], [8.254, 10.836, 20.382], [6.468, 4.419, 22.042], [4.728, 6.618, 16.708], [2.967, 6.943, 22.235], [9.438, 10.582, 18.113], [4.717, 5.829, 22.525], [1.216, 0.581, 22.511], [8.221, 7.268, 24.046], [8.122, 3.016, 20.222], [9.967, 1.7, 22.225], [2.969, 5.646, 18.576], [1.505, 6.644, 16.595], [4.814, 3.032, 20.162], [4.792, 5.566, 20.378], [4.715, 9.708, 23.983], [4.717, 7.268, 24.049], [1.154, 5.548, 20.402], [6.464, 9.672, 22.03], [4.716, 4.454, 23.995], [9.968, 6.946, 22.224], [4.715, 2.013, 24.04], [9.968, 9.674, 22.028], [6.468, 8.418, 23.616], [4.814, 6.814, 18.648], [4.743, 10.861, 20.41], [2.967, 9.669, 22.029], [8.195, 6.901, 18.601], [9.953, 4.132, 19.847], [1.1, 9.917, 16.786], [8.243, 5.582, 20.353], [1.216, 5.829, 22.524], [9.968, 8.416, 23.611], [1.218, 4.455, 23.996], [1.217, 2.012, 24.042], [5.504, 3.585, 15.488], [2.967, 8.418, 23.616], [2.966, 1.695, 22.224], [8.39, 7.515, 16.541], [4.711, 1.602, 18.75], [9.967, 3.162, 23.624], [6.467, 3.161, 23.622], [3.365, 3.031, 18.037], [9.58, 9.158, 16.514], [8.216, 4.454, 23.998], [6.434, 8.156, 18.293], [2.965, 4.419, 22.04], [4.614, 8.37, 20.01], [1.229, 8.255, 20.185], [4.715, 0.579, 22.51], [1.212, 7.267, 24.046], [6.467, 1.696, 22.228], [8.189, 1.588, 18.776], [2.983, 4.12, 19.901], [8.217, 2.012, 24.044], [2.9, 9.531, 19.887], [1.139, 10.774, 20.255], [7.811, 4.738, 15.928], [9.632, 2.854, 18.209], [1.216, 9.707, 23.982], [1.187, 6.756, 18.788], [8.217, 0.582, 22.51], [3.28, 10.81, 18.366], [10.108, 8.132, 18.284], [6.418, 9.461, 19.885], [2.967, 3.161, 23.62], [3.224, 8.822, 15.489], [2.715, 8.224, 18.141], [6.548, 5.61, 18.463], [2.791, 7.001, 13.204], [9.95, 5.598, 18.365], [6.562, 2.956, 18.036], [8.225, 8.326, 20.043], [1.247, 3.138, 19.88], [6.679, 4.929, 13.676], [6.524, 0.93, 13.61], [5.914, 8.385, 15.744], [6.895, 9.316, 12.212], [1.976, 8.441, 16.474], [9.948, 6.001, 15.393], [2.075, 9.133, 13.346], [6.909, 3.419, 16.346], [1.225, 1.572, 18.054], [0.329, 8.353, 15.149], [3.351, 4.909, 16.247]]}, "run_times": ["melt and quench of 2 cells with the learned potential PET-MAD, 64 runs (163 atoms): 2,560 to 5,248 s each on 4 vCPUs (AMD EPYC, Intel Xeon).", "r²SCAN relaxation, 128 runs (163 atoms): 107 to 1,574 s each on 16 vCPUs (AMD EPYC, Intel Xeon).", "HSE06 single point, 4 runs (163 atoms): 439 to 1,027 s each on 16 vCPUs (AMD EPYC, Intel Xeon)."]}